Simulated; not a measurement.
{"material": "amorphous Ti₇₀Zr₃₀ oxide", "family": "amorphous high-κ oxides", "design": {"base": "Ti", "second": "Zr", "second_percent": 30, "third": null, "third_percent": 0, "fourth": null, "fourth_percent": 0, "nitrogen": 0}, "nominal_atomic_percent": {"O": 66.67, "Ti": 23.33, "Zr": 10.0}, "method": "One cell of this glass, which learned potentials quenched from the melt and DFT then relaxed. One cell's values scatter about the glass's. Springs kept the hot anions from pairing. So fast a quench leaves more disorder than a real glass has, and the composition may really crystallise or unmix. VASP then calculated the cells in r²SCAN+rVV10 at one k-point, without spin. A cell counts as relaxed if no force is over 0.15 eV/Å. A learned potential proposes how the ions follow a strain or a field, and directions in which it slides are pinned. That can leave one cell's modulus a fifth too high. The moduli are Voigt's averages, an upper bound. Neighbours are counted within 1.32 times the cation's usual distance to its three nearest anions, and their means are over the cations. The mean bond length averages each kind of bond's median. The formation energy is from the elements' crystals and molecules, whose runs had their own cutoff and k-meshes, with no correction. The electrons' responses are plain r²SCAN's. The spectrum is of independent electrons on a finer mesh, with the empty bands raised by HSE06's shift. Tauc's line is fitted where α is 30,000 to 200,000 per cm, and no gap is given where it ends well below the cells' lowest transitions. The index is at 633 nm, from ε∞ in a finite field, with that spectrum's dispersion.", "check_against_measurements": {"summary": "Against measurements on dense films and bulk glasses of oxides and oxynitrides, this method's mean error, and its root-mean-square error in a change, were: density 1% low and 5% (45 cases); Young's modulus 18% low and 21% (29 cases); index 1% high and 3% (34 cases); dielectric constant κ 3% low and 37% (76 cases); Tauc gap 13% low and 23% (31 cases, and 1 with no value). Over amorphous materials of all sorts, they were 1% high and 2% for 50 bond lengths, and 1% high and 13% for 53 coordination numbers. No formation energy or thermal conductivity was compared.", "properties": {"density": {"bar": "met", "least_change_taken_as_resolved": "12%"}, "Young's modulus": {"bar": "missed, with an error in a change of 21% (23% among films), against a bar of 11% and 64% for predicting no change", "least_change_taken_as_resolved": "26%"}, "refractive index": {"bar": "missed, with an error in a change of 4.1% among films, against a bar of 3.5% and 19% for predicting no change", "least_change_taken_as_resolved": "7%"}, "dielectric constant κ": {"bar": "missed, with an error in a change of 37% (45% among films), against a bar of 15% and 90% for predicting no change", "least_change_taken_as_resolved": "57%"}, "Tauc gap": {"bar": "missed, with an error in a change of 23%, against a bar of 9% and 39% for predicting no change", "least_change_taken_as_resolved": "26%"}, "mean bond length": {"bar": "missed, with an error in a change of 2.7% among films, against a bar of 2% and 22% for predicting no change", "least_change_taken_as_resolved": "4%"}, "mean coordination number": {"bar": "missed, with an error in a change of 13% (15% among films), against a bar of 10% and 69% for predicting no change", "least_change_taken_as_resolved": "17%"}}}, "known_limit": "In the comparison with measurements, five of nine films with much La or Zr had a calculated κ of 1.6 to 1.8 times the measured one, though two of LaLuO₃ had a third too little. So a rise in κ that comes from adding either may not be real.", "atoms_in_the_cell": {"O": 66, "Ti": 23, "Zr": 10}, "density_g_per_cm3": 4.434, "youngs_modulus_gpa": 133.723, "mean_coordination": 6.0, "mean_bond_length_angstrom": 2.021, "formation_energy_ev_per_atom": -3.41, "static_dielectric_constant": 30.028, "refractive_index": 2.352, "tauc_gap_ev": 4.062, "bulk_modulus_gpa": 119.648, "shear_modulus_gpa": 50.894, "electronic_dielectric_constant": 5.239, "hse06_gap_between_levels_at_gamma_ev": 4.102, "failures": [], "structure_from_the_learned_potential": {"cubic_cell_side_angstrom": 10.502, "positions_angstrom": {"O": [[2.145, 5.839, 9.735], [1.379, 3.549, 9.032], [8.986, 1.082, 1.126], [8.404, 2.255, 6.235], [6.447, 4.261, 4.995], [0.849, 3.126, 1.926], [0.444, 8.843, 6.745], [0.994, 5.578, 2.782], [8.994, 4.511, 2.288], [6.946, 4.65, 7.499], [2.827, 3.729, 0.575], [2.251, 1.855, 3.905], [7.257, 3.177, 9.777], [5.364, 6.993, 5.952], [1.846, 9.621, 4.564], [1.25, 0.971, 6.26], [8.685, 7.199, 6.684], [10.107, 2.187, 4.06], [4.978, 3.839, 10.127], [5.302, 8.854, 3.958], [3.208, 8.617, 2.286], [3.975, 4.836, 5.447], [2.372, 10.427, 8.14], [2.175, 8.631, 10.167], [9.763, 4.407, 7.504], [8.586, 8.356, 2.135], [6.614, 0.79, 4.776], [7.641, 6.464, 3.527], [6.199, 4.598, 2.061], [2.837, 7.224, 4.735], [4.881, 0.124, 8.54], [3.863, 3.436, 2.831], [4.389, 5.051, 7.874], [10.186, 6.342, 0.698], [7.601, 2.518, 3.257], [8.003, 5.938, 9.877], [6.231, 7.373, 8.379], [4.742, 6.134, 0.039], [6.978, 10.144, 2.289], [4.465, 2.41, 5.687], [0.771, 8.057, 2.273], [4.007, 0.99, 0.374], [6.124, 2.285, 7.623], [3.504, 6.113, 2.126], [4.746, 8.891, 10.229], [1.656, 0.744, 10.365], [7.649, 8.622, 4.979], [4.307, 0.692, 2.966], [3.059, 8.037, 7.457], [1.54, 4.067, 4.959], [7.77, 8.555, 9.991], [9.538, 4.925, 4.643], [6.986, 0.278, 9.974], [3.903, 10.137, 5.788], [9.632, 3.588, 10.246], [9.56, 10.391, 4.787], [10.418, 7.074, 8.618], [1.747, 6.024, 7.033], [3.526, 2.401, 8.52], [6.687, 9.542, 7.202], [9.776, 1.503, 8.447], [5.965, 7.579, 1.845], [10.325, 7.389, 4.583], [9.99, 9.231, 0.191], [6.22, 2.031, 1.266], [1.236, 0.283, 2.311]], "Ti": [[6.125, 1.15, 2.84], [3.31, 10.18, 9.713], [8.264, 9.989, 0.783], [3.778, 9.654, 3.857], [2.137, 9.565, 6.501], [4.43, 7.625, 1.088], [6.998, 8.31, 3.218], [4.448, 4.619, 1.391], [9.194, 7.265, 9.965], [3.243, 4.033, 9.118], [5.487, 3.953, 6.514], [1.752, 7.174, 8.648], [8.44, 1.482, 4.727], [3.583, 6.509, 6.239], [7.354, 4.627, 3.498], [6.854, 7.751, 6.585], [3.265, 3.33, 4.58], [0.876, 0.729, 4.472], [2.177, 7.053, 3.039], [6.246, 9.199, 9.081], [9.531, 8.646, 5.552], [1.049, 9.44, 1.033], [0.276, 3.888, 3.684]], "Zr": [[2.519, 1.835, 1.76], [9.611, 6.619, 2.725], [10.302, 5.82, 6.385], [6.216, 5.417, 9.22], [5.549, 1.833, 9.707], [1.19, 1.614, 8.429], [8.241, 2.933, 1.093], [0.748, 4.505, 0.37], [5.47, 0.687, 6.473], [8.524, 3.041, 8.154]]}}, "structure_relaxed_by_dft": {"cubic_cell_side_angstrom": 10.475, "positions_angstrom": {"O": [[2.138, 5.843, 9.738], [1.361, 3.563, 9.038], [8.942, 1.109, 1.11], [8.346, 2.194, 6.239], [6.391, 4.224, 4.968], [0.765, 3.055, 1.832], [0.482, 8.784, 6.708], [1.019, 5.506, 2.703], [9.02, 4.493, 2.219], [6.927, 4.633, 7.459], [2.806, 3.744, 0.616], [2.015, 2.107, 3.858], [7.203, 3.2, 9.728], [5.409, 6.939, 5.928], [1.85, 9.636, 4.544], [1.277, 0.98, 6.233], [8.732, 7.108, 6.6], [9.989, 2.142, 4.022], [4.944, 3.824, 10.125], [5.312, 8.84, 3.943], [3.212, 8.579, 2.289], [3.916, 4.85, 5.444], [2.332, 10.379, 8.153], [2.17, 8.618, 10.17], [9.77, 4.385, 7.444], [8.593, 8.364, 2.16], [6.544, 0.791, 4.757], [7.635, 6.441, 3.523], [6.272, 4.567, 2.037], [2.863, 7.265, 4.732], [4.85, 0.115, 8.506], [3.896, 3.423, 2.871], [4.394, 5.049, 7.865], [10.148, 6.355, 0.684], [7.558, 2.495, 3.256], [7.993, 5.935, 9.841], [6.249, 7.357, 8.348], [4.744, 6.104, 0.062], [6.95, 10.15, 2.296], [4.366, 2.405, 5.672], [0.795, 8.015, 2.256], [3.997, 0.974, 0.382], [6.048, 2.299, 7.591], [3.558, 6.087, 2.184], [4.74, 8.852, 10.198], [1.646, 0.745, 10.379], [7.669, 8.614, 4.978], [4.204, 0.724, 3.006], [3.085, 8.039, 7.45], [1.383, 4.241, 5.022], [7.74, 8.555, 9.988], [9.412, 4.792, 4.536], [6.95, 0.294, 9.941], [3.9, 10.081, 5.785], [9.558, 3.607, 10.167], [9.567, 10.33, 4.8], [10.409, 7.123, 8.622], [1.815, 5.995, 7.048], [3.483, 2.412, 8.516], [6.694, 9.517, 7.179], [9.768, 1.49, 8.425], [5.999, 7.579, 1.813], [10.398, 7.261, 4.548], [9.959, 9.227, 0.2], [6.166, 2.043, 1.264], [1.243, 0.288, 2.357]], "Ti": [[6.06, 1.175, 2.836], [3.319, 10.134, 9.704], [8.229, 9.981, 0.797], [3.761, 9.608, 3.848], [2.144, 9.577, 6.487], [4.439, 7.594, 1.1], [6.999, 8.286, 3.224], [4.501, 4.588, 1.434], [9.166, 7.284, 9.929], [3.218, 4.052, 9.14], [5.447, 3.955, 6.522], [1.751, 7.157, 8.616], [8.378, 1.411, 4.73], [3.612, 6.555, 6.247], [7.411, 4.59, 3.559], [6.908, 7.693, 6.565], [3.222, 3.374, 4.606], [0.832, 0.718, 4.428], [2.172, 7.006, 3.043], [6.236, 9.183, 9.036], [9.568, 8.522, 5.53], [1.043, 9.437, 1.033], [0.279, 3.778, 3.594]], "Zr": [[2.492, 1.852, 1.746], [9.598, 6.587, 2.687], [10.448, 5.611, 6.18], [6.216, 5.389, 9.209], [5.517, 1.837, 9.677], [1.208, 1.62, 8.417], [8.183, 2.958, 1.078], [0.705, 4.519, 0.369], [5.45, 0.674, 6.47], [8.531, 3.046, 8.142]]}}, "run_times": ["melt and quench on the learned potential PET-MAD-S 1.6 (with VASP's single points, to correct its pressure), 5 runs (99 to 102 atoms): 5,714 to 7,668 s each on 4 vCPUs (AMD EPYC).", "r²SCAN+rVV10 relaxation in VASP, 6 runs (99 to 102 atoms): 330 to 1,988 s each on 16 vCPUs (AMD EPYC, Intel Xeon).", "r²SCAN response to a field in VASP, 4 runs (99 to 102 atoms): 1,062 to 1,463 s each on 16 vCPUs (AMD EPYC, Intel Xeon).", "r²SCAN+rVV10 force constants in VASP, 4 runs (99 to 102 atoms): 502 to 1,420 s each on 16 vCPUs (AMD EPYC).", "r²SCAN+rVV10 elastic constants in VASP, 6 runs (99 to 102 atoms): 657 to 2,928 s each on 16 vCPUs (AMD EPYC, Intel Xeon).", "HSE06 levels in VASP, 4 runs (99 to 102 atoms): 178 to 358 s each on 16 vCPUs (AMD EPYC, Intel Xeon).", "r²SCAN optical spectrum in VASP, 4 runs (99 to 102 atoms): 709 to 1,083 s each on 16 vCPUs (AMD EPYC, Intel Xeon).", "melt and quench on the learned potential PET-MAD-S 1.6 (99 atoms): 8,247 s on 4 vCPUs (AMD EPYC)."]}